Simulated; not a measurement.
{"formula": "Al2SbAs", "space_group": "P-4m2", "property": "point defect", "of": {"defect": "C on As's site"}, "method": {"name": "r²SCAN+rVV10 supercell at one k-point, searched from several starting structures in PBEsol, corrected for its size, and set against HSE06's band edges, with the energies of the states that are stable or nearly so from a larger supercell of 96 atoms", "program": "VASP 6.6.1, with our DFT code for the band edges and the permittivity, and pydefect 0.10.1 for the correction", "known_error": "Twenty-four acceptors' levels were 0.26 eV from measured ones on average, and mostly too deep; formation energies were 0.5 eV off for Schottky and Frenkel pairs, nearly all in halides, and a like calculation of neutral oxygen vacancies was 0.8 eV off; those tests had no larger supercell, with which 21 acceptors' error fell from 0.22 to 0.16 eV."}, "notes": ["Charges from +1 to −1 were calculated, in a supercell of 48 atoms whose images lie 11.1 Å apart. There, at one mean-value k-point, away from Γ, VASP relaxed nine defect structures with PBEsol, and then, with r²SCAN+rVV10, the best at each charge that the defect held. A relaxation stops, often at its first step in the second functional, once it is predicted to gain under 4 meV more in the first or 8 meV in the second, and that gain is counted. One that runs out of steps may have up to 50 meV left. The size correction (after Kumagai and Oba) uses a static permittivity of 11.0 to 11.2 by axis.", "Only the nearest neighbours are listed, so longer bonds may be left out.", "The remaining notes are on the crystal's structure and ground state.", "Without spin–orbit coupling, a narrow gap in r²SCAN+rVV10 of a compound of Sb, Te, Hg or Tl can be too wide as well as too narrow.", "With spin–orbit coupling a gap in r²SCAN+rVV10 is usually too narrow, so it needn't be nearer the real one than the gap without."], "caution": "Some of these results are doubtful; see the notes after them.", "structure": {"cell": {"a": 4.177, "c": 5.92}, "sites": [["Al", "2g", 0, 0.5, 0.2692], ["Sb", "1a", 0, 0, 0], ["As", "1c", 0.5, 0.5, 0.5]], "relaxed_in": "r²SCAN+rVV10", "starting_structure": "an ordered model of a disordered alloy, made by putting other elements into a structure from the Materials Project or the Crystallography Open Database and relaxing it with the learned potential PET-OMat"}, "values": {"host_band_gap_eV": 1.33, "stable_charges": [0, -1], "transition_levels": [{"charges": "0/-1", "above_valence_band_eV": 0.05, "below_conduction_band_eV": 1.28, "kind": "shallow acceptor"}], "formation_energy_with_fermi_level_at_valence_band_top_eV": {"0": 2.01, "-1": 2.06}, "formation_energy_with_fermi_level_in_mid_gap_eV": 1.39, "growth_for_these_energies": {"favours_the_defect": "most", "chemical_potentials_from_elements_at_0_K_eV": {"C": 0.0, "As": -0.82}, "in_equilibrium_with": ["the phases into which the crystal would decompose, in its place", "elemental C", "solid AlSb from the Materials Project", "solid Al₄C₃ from the Materials Project"]}}, "ground_state": {"method": "r²SCAN+rVV10", "program": "our DFT code", "energy_above_hull_meV_per_atom": 37, "magnetic_order": "none"}, "repeats": [{"of": "the study of a defect", "report": ["With r²SCAN+rVV10, our DFT code recomputed the charge states that are stable or nearly so, on VASP's structures, with its own PAW files and elemental energies. The conditions of growth, the permittivity and HSE06's shift of the band edges weren't recomputed. Our DFT code's orbitals weren't examined, so VASP's runs decide which states count, and which of them move with a band edge. The larger supercell wasn't repeated, so our DFT code's energies are the first one's, with the changes that VASP found in the larger. VASP's values are in brackets. Counting from the valence-band top, it has (0/−1) shallow, about 0.049 eV from the valence-band top by a hydrogen-like model (shallow, about 0.049 eV from the valence-band top by a hydrogen-like model). The defect's formation energy in mid-gap is 1.40 eV (1.39 eV). A shallow level comes from our DFT code's own mass, but the search for a deeper state wasn't repeated.", "VASP finds no donor level, and the states that our DFT code repeated give none. A shallow level is a hydrogen-like estimate from our DFT code's own mass, and the search for a deeper state wasn't repeated."], "run_times": {"this_calculation": ["Our DFT code, r²SCAN+rVV10 single point, 2 runs (48 atoms, 1 k-point): 19 s (charged cell) and 19 s on 4 vCPUs (AMD EPYC).", "pydefect, finite-size charge corrections: 2 s on 4 vCPUs (AMD EPYC).", "Our DFT code, r²SCAN+rVV10 single point with band energies, 2 runs (4 atoms, 245 k-points): 6 s (bands at 4 k-points) and 8 s (bands at 26 k-points) on 4 vCPUs (AMD EPYC).", "Together these used 3.6 vCPU-minutes."]}}], "notes_on_the_results": {"notes": ["Aligned by the mean electrostatic potential, HSE06's valence-band top lies 0.22 eV below r²SCAN+rVV10's, and its conduction-band bottom 0.09 eV above r²SCAN+rVV10's, whose gap is 1.02 eV with the supercell's settings. These values leave out spin–orbit coupling, which narrows the ground state's gap by 0.17 eV. Unless it is said below, a deep level stays put while those edges move, so its depth changes by that edge's shift.", "With r²SCAN+rVV10, VASP also relaxed the states that are stable or nearly so in a larger supercell, of 96 atoms whose images lie 14.5 Å apart, and corrected them likewise. That changed their energies by −0.08 eV at −1. The results include those changes, while the structures and any other state's energy are the first cell's. Counting from the valence-band top, the first cell alone gave (0/−1) shallow, about 0.049 eV from the valence-band top by a hydrogen-like model.", "The level (0/−1) is shallow: no deeper state of its hole was found by a search that began in PBEsol, and a hydrogen-like model with a calculated band mass of 0.44 free-electron masses binds it by roughly 0.049 eV.", "At a charge of −1, it has 4 Al at 2.03 Å, where As had 4 Al at 2.50 Å.", "These energies put the crystal 37 meV per atom above its competing phases of other formulas, so it is taken as level with them, which narrows the chemical potentials' range or fixes them.", "With the Fermi level at the valence-band top, the formation energy is 4.24 eV at a charge of +1. By these runs that charge is never stable, and in a larger cell the defect may not keep it."]}, "run_times": {"this_property": ["Our DFT code, r²SCAN single point, 2 runs (4 atoms): 5 s (96 k-points) and 9 s (392 k-points) on 4 vCPUs (AMD EPYC).", "Our DFT code, r²SCAN single point with band energies, 3 runs (4 atoms): from 5 s (96 k-points, bands at 78 k-points) to 5 s (245 k-points, bands at 4 k-points) on 4 vCPUs (AMD EPYC), summing to 15 s.", "Our DFT code, HSE06 single point with band energies (4 atoms, 245 k-points, bands at 4 k-points): 29 s on 16 vCPUs (AMD EPYC).", "Our DFT code, r²SCAN DFPT Γ-point phonons, permittivity and Born charges with their ground state (4 atoms, 216 k-points, 1,000-point k-mesh for the density and further k-points of its own for the field's response): 54 s on 4 vCPUs (AMD EPYC).", "pydefect, finite-size charge corrections, 9 runs: 2 s each on 4 vCPUs (Intel Xeon), summing to 18 s.", "Its runs, timed or not, include those on the perfect crystal, and any on an element, but not those behind its hull of competing phases."]}}